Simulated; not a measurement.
{"formula": "Cr5Rh6As", "space_group": "Immm", "property": "plasma frequency and Fermi velocity", "method": {"name": "r²SCAN", "program": "The DFT code and BoltzTraP2 26.3.1", "known_error": "In our tests on 28 metals, its plasma frequencies missed the measured ones by 13% in the median and were mostly too high, most of all in the magnets Fe and FeSn, at 1.7 and 2.6 times the measured."}, "notes": ["BoltzTraP2 interpolated the bands from 1938 irreducible k-points. The sums over the Fermi surface are at 300 K, without spin–orbit coupling. The plasma frequency is Drude's, unscreened. All electrons are taken to have one mean free path λ, which isn't calculated. Correlations that make electrons heavier are left out.", "These are the figures of the magnetic order that is given, and can change much with that order.", "The remaining notes are on the crystal's structure and ground state.", "r²SCAN can give a metal moments that are too large, or that the real one lacks, and can choose the wrong order.", "r²SCAN's large moments on Cr made several metals' volumes over 5% too large in our tests."], "values": {"plasma_frequency_eV": 2.55, "rms_fermi_velocity_1e5_m_per_s": 2.36, "resistivity_times_mean_free_path_1e-16_ohm_m2": 19.3, "lowest_plasma_frequency_eV": 1.48, "highest_plasma_frequency_eV": 2.99, "resistivity_times_mean_free_path_along_best_axis_1e-16_ohm_m2": 14.5, "resistivity_times_mean_free_path_along_worst_axis_1e-16_ohm_m2": 50.7}, "structure": {"cell": {"a": 3.98, "b": 6.979, "c": 11.81}, "sites": [["Cr", "2a", 0, 0, 0], ["Cr", "4i", 0, 0, 0.3114], ["Cr", "4j", 0.5, 0, 0.1512], ["Rh", "4h", 0, 0.2188, 0.5], ["Rh", "8l", 0, 0.2674, 0.1669], ["As", "2d", 0.5, 0, 0.5]], "relaxed_in": "r²SCAN", "starting_structure": "a calculated one from the Alexandria database"}, "ground_state": {"method": "r²SCAN", "program": "dft", "energy_above_hull_meV_per_atom": 0, "magnetic_order": "antiferromagnetic"}, "notes_on_the_results": {"notes": ["The plasma frequency is 2.99 eV along b, 2.89 along a and 1.48 along c, with a root mean square of 2.55. On their own k-mesh, these sums have 0.61 states per eV and atom at the Fermi level.", "The resistivity times λ is 14.5 × 10⁻¹⁶ Ω m² along b, 15.0 along a and 50.7 along c, with a harmonic mean of 19.3."]}, "run_times": {"this_property": ["r²SCAN single point with band energies, 23 runs (24 atoms, 270 k-points, spin-polarised): from 61 s (bands at 50 k-points) to 5.1 min (bands at 242 k-points) on 16 vCPUs, summing to 46 min.", "BoltzTraP2, band interpolation and Boltzmann transport, 5 runs (24 atoms): from 5 s (30 bands, 50 irreducible k-points) to 38 s (32 bands, 1,938 irreducible k-points) on 4 vCPUs (AMD EPYC), summing to 65 s.", "Together these used 12 vCPU-hours."]}}